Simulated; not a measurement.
{"formula": "TiSn2", "space_group": "I4/mcm", "property": "Bader charges", "method": {"name": "r²SCAN, with Bader's analysis of the density", "program": "our DFT code", "known_error": "In our tests on over 100 crystals, our DFT code's and VASP's mean charges of an element differed by 0.01 e in the median, and by about 0.3 e at most, in perchlorates, where our DFT code's match a calculation with all the electrons."}, "notes": ["A Bader charge is not an oxidation state: in a salt it's usually smaller, and in an alloy it also counts how the atoms share the space.", "Our own script averages the atoms' charges, and gives any maximum of the density on a bond between two like atoms of a non-metal or metalloid to those atoms.", "Electrons between the atoms, as in an electride, count as an atom's unless the density has a maximum there.", "The values leave out spin–orbit coupling.", "The remaining notes are on the crystal's structure and ground state.", "r²SCAN puts grey tin, the reference for Sn, about 0.1 eV per atom too far below white tin, the metal (against the real difference in Mehl et al., arXiv:2010.07168). So a metal's formation energy can be about 0.1 eV too high for each Sn atom, as our fit to measured intermetallics also finds, with a wide scatter. That changes its energy above the hull only where elemental Sn is a competing phase."], "caution": "The crystal's structure or ground state is in some doubt; see the notes after the results.", "values": {"mean_charges_e": {"Ti": 1.01, "Sn": -0.5}, "mean_basin_volumes_Å3": {"Ti": 12.3, "Sn": 28.8}}, "structure": {"cell": {"a": 6.919, "c": 5.842}, "sites": [["Ti", "4a", 0, 0, 0.25], ["Sn", "8h", 0.2001, 0.7001, 0]], "relaxed_in": "r²SCAN", "starting_structure": "a calculated one from the Alexandria database"}, "ground_state": {"method": "r²SCAN", "program": "our DFT code", "energy_above_hull_meV_per_atom": 69, "magnetic_order": "antiferromagnetic"}, "notes_on_the_results": {"notes": ["The remaining notes are on the crystal's structure and ground state.", "Another structure of this formula, one from Alexandria in space group Fddd, lies 26 meV per atom below the crystal.", "Only some starts reach its moments, and DFT often gives such a metal moments that the real one lacks, so this one's may not be real."]}, "run_times": {"this_property": ["Our DFT code, r²SCAN single point with Bader charges (12 atoms, 360 k-points, spin-polarised): 59 s on 16 vCPUs (Intel Xeon)."]}}